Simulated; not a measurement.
{"formula": "Y4MgGe4", "space_group": "Pnma", "property": "electric field gradients and quadrupole couplings", "method": {"name": "r²SCAN", "program": "dft", "known_error": "In our tests on 74 crystals, 83 quadrupole couplings of various elements lay typically 10% from the measured ones, and within 25% four times in five, though small ones can be far off."}, "notes": ["The gradients are for atoms at rest. Vzz is the tensor's principal value of largest size. A coupling is the size of eQVzz/h, for the isotope's tabulated quadrupole moment Q (Stone, IAEA, INDC(NDS)-0833, 2021). A site's number counts its element's sites in the structure's order."], "caution": "Some of these results are doubtful; see the notes after them.", "values": {"sites": {"Y1": {"Vzz_1e21_V_per_m2": 3.18, "asymmetry": 0.32}, "Y2": {"Vzz_1e21_V_per_m2": -1.31, "asymmetry": 0.85}, "Mg": {"Vzz_1e21_V_per_m2": -0.97, "asymmetry": 0.96, "Vzz_axis": "towards a neighbouring Ge", "isotope": "25Mg", "quadrupole_coupling_size_MHz": 4.65, "highest_NQR_line_MHz": 1.24}, "Ge1": {"Vzz_1e21_V_per_m2": 11.2, "asymmetry": 0.57, "isotope": "73Ge", "quadrupole_coupling_size_MHz": 52.9, "highest_NQR_line_MHz": 8.58}, "Ge2": {"Vzz_1e21_V_per_m2": 8.11, "asymmetry": 0.73, "isotope": "73Ge", "quadrupole_coupling_size_MHz": 38.4, "highest_NQR_line_MHz": 6.12}, "Ge3": {"Vzz_1e21_V_per_m2": -11.1, "asymmetry": 0.84, "isotope": "73Ge", "quadrupole_coupling_size_MHz": 52.6, "highest_NQR_line_MHz": 8.24}}}, "structure": {"cell": {"a": 7.182, "b": 14.669, "c": 7.758}, "sites": [["Y", "8d", 0.0118, 0.0945, 0.1824], ["Y", "8d", 0.1696, 0.1269, 0.6786], ["Mg", "4c", 0.3376, 0.25, 0.0239], ["Ge", "4c", 0.2138, 0.25, 0.3633], ["Ge", "4c", 0.4766, 0.25, 0.5863], ["Ge", "8d", 0.1696, 0.5357, 0.4666]], "relaxed_in": "r²SCAN", "starting_structure": "a guess, made by putting other elements into another crystal's structure, and relaxing or resizing it with learned potentials"}, "ground_state": {"method": "r²SCAN", "program": "dft", "energy_above_hull_meV_per_atom": 3, "magnetic_order": "none"}, "notes_on_the_results": {"notes": ["At Y1, Y2, Ge1, Ge2 and Ge3, a coarser mesh of k-points may change the gradient by up to a quarter, or by 0.04 × 10²¹ V/m² where it is small.", "Where the asymmetry is near 1, Vzz's sign and axis say little."]}, "run_times": {"this_property": ["r²SCAN single point with electric field gradients, 2 runs (36 atoms): 41 s (64 k-points) and 51 s (144 k-points) on 16 vCPUs (Intel Xeon)."]}}